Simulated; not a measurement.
{"formula": "Ag2HgSnS4", "space_group": "I-42m", "property": "vacancy", "of": {"defect": "S vacancy", "charge": 0}, "method": {"name": "r²SCAN+rVV10 supercell, relaxed in a fixed cell", "program": "dft", "known_error": "In 25 pure metals the vacancy's energy was 0.3 eV from the measured one on average and up to 1.1 eV off, and five vacancies other than O's in compounds with a gap were 0.2 to 1.1 eV too low; no alloy or metallic compound was checked, and of magnetic compounds only two oxides, whose O vacancies were 0.3 and 0.9 eV too high."}, "notes": ["It is in a supercell of 64 atoms that repeats every 11.4 Å.", "In the compound the chemical potential of S is at most its element's, and wherever it is lower, the vacancy costs less by as much.", "Only the neutral defect was calculated, though in a crystal with a gap a charged one may cost less.", "The values leave out spin–orbit coupling.", "The remaining notes are on the crystal's structure and ground state.", "r²SCAN+rVV10 puts Cu's and Ag's filled d levels too high, so such a compound's gap is typically 0.6 to 1.1 eV too narrow, and can close."], "structure": {"cell": {"a": 5.719, "c": 11.889}, "sites": [["Ag", "4d", 0, 0.5, 0.25], ["Hg", "2a", 0, 0, 0], ["Sn", "2b", 0, 0, 0.5], ["S", "8i", 0.2385, 0.2385, 0.3772]], "relaxed_in": "r²SCAN+rVV10", "starting_structure": "a calculated one from the Alexandria database"}, "values": {"formation_energy_with_its_atom_put_in_its_element_eV": 1.31, "the_same_with_no_atom_moved_eV": 2.47, "element_as": "orthorhombic S₈ (space group Fddd)", "change_of_net_moment_muB": 0.0}, "ground_state": {"method": "r²SCAN+rVV10", "program": "dft", "energy_above_hull_meV_per_atom": 21, "magnetic_order": "none"}, "notes_on_the_results": {"notes": ["Relaxing moves the nearest atoms: 1 Sn by 0.61 Å inwards; 2 Ag by 0.77 Å inwards; 1 Hg by 0.62 Å outwards. The distances that shorten by 0.4 Å or more, to under 3.6 Å, are 1 Ag–Ag from 4.04 to 2.81 Å and 2 Ag–Sn from 4.12 to 2.89 Å.", "The crystal's gap in r²SCAN+rVV10 is 0.27 eV, and the vacancy leaves no level deep in it, and no free electrons or holes. Its filled levels lie in the valence band or near it, so any electrons that it frees lie that low, which doesn't rule out a deep donor.", "One S lies 8.1 Å away, about as far as the supercell reaches, yet its bond to one Hg, which is 6.1 Å from the defect, goes from 2.57 to 2.70 Å. So the distortion may be that of the defect and its copies together, and a lone one's may differ. A learned potential (PET-OMat) gave DFT its first guess. It also pushed the atoms around this vacancy to look for other minima, and the lowest that it reached in that way led DFT to a higher form. DFT also started from the undistorted crystal, and that gave the form that counts. Also relaxed: the same site from a pushed guess, 0.08 eV higher (its largest move is Ag's 0.82 Å and its shortest new contact is Ag–Ag at 2.80 Å); the same site from its first guess, 0.25 eV higher (its largest move is Sn's 0.65 Å and its shortest new contact is Ag–Ag at 3.55 Å)."]}, "run_times": {"this_property": ["The learned potential PET-OMat, relaxations of a supercell with a vacancy (63 atoms, 1 defect position): 44 s on 16 vCPUs (AMD EPYC).", "r²SCAN+rVV10 relaxation in a fixed cell, 4 runs (9 k-points): from 46 s (63 atoms, 6 steps) to 68 s (64 atoms, 7 steps) on 16 vCPUs (AMD EPYC), summing to 4.0 min.", "r²SCAN+rVV10 single point, 9 runs (63 atoms): from 36 s (9 k-points) to 69 s (32 k-points) on 16 vCPUs (AMD EPYC), summing to 7.9 min.", "r²SCAN+rVV10 single point (8 atoms, 72 k-points): 9 s on 4 vCPUs (AMD EPYC).", "Together these used 3.4 vCPU-hours.", "Its runs, timed or not, include those on the perfect crystal, but not any shared ones behind its element's energy."]}}